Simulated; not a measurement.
{"formula": "LiScSiO4", "space_group": "Pnma", "property": "Seebeck coefficient against doping and temperature", "of": {"carriers": "electrons"}, "method": {"name": "Boltzmann equation at a constant relaxation time, on r²SCAN's bands with spin–orbit coupling", "program": "The DFT code and BoltzTraP2 26.3.1", "known_error": "In our only tests with gaps over 1 eV in r²SCAN, on three oxides and TiCoSb, whose gaps reach 2.2 eV, it fell short of all 14 measured coefficients, typically by a third. Our checks add no k-points between the lines that a note describes, so a value can occasionally be off by several times what they show, above all where many bands cross near an edge, as in a supercell."}, "notes": ["Each mass is that of one parabolic band with as many electrons and the same conductivity or Seebeck coefficient.", "The values without an axis are for grains of all orientations side by side.", "While one sign of carrier conducts, the coefficient depends on how the relaxation time changes with energy, and not on its length. The second set of values has scattering in proportion to the density of states, which in doped crystals missed measurements by more, nearly always falling short, and sometimes had the wrong sign.", "Doping only moves the Fermi level in the static crystal's bands, which is crude at 10²¹ per cm³. Phonon drag and polarons are left out, and whether the crystal can be so doped or so heated isn't calculated.", "The remaining notes are on the crystal's structure and ground state.", "The gap in r²SCAN is typically 20 to 30% too narrow, by our tests."], "caution": "Some of these results are doubtful; see the notes after them.", "values": {"net_doping_per_cm3": [1e+18, 1e+19, 1e+20, 1e+21], "seebeck_coefficient_microvolt_per_K": {"300 K": [-688, -490, -300, -148], "600 K": [-802, -604, -407, -218], "900 K": [-844, -646, -448, -251]}, "seebeck_coefficient_with_scattering_by_density_of_states_microvolt_per_K": {"300 K": [-585, -388, -198, -68], "600 K": [-715, -517, -322, -150], "900 K": [-782, -584, -386, -199]}, "seebeck_coefficient_by_axis_microvolt_per_K": {"a": {"300 K": [-663, -465, -276, -128], "600 K": [-777, -579, -382, -196], "900 K": [-828, -630, -432, -238]}, "b": {"300 K": [-706, -508, -317, -156], "600 K": [-812, -613, -416, -224], "900 K": [-848, -650, -451, -254]}, "c": {"300 K": [-662, -464, -276, -144], "600 K": [-796, -598, -402, -218], "900 K": [-846, -647, -450, -255]}}, "conductivity_over_relaxation_time_1e18_per_ohm_m_s": {"300 K": [0.0074, 0.074, 0.72, 6.3], "600 K": [0.0058, 0.058, 0.57, 5.4], "900 K": [0.0048, 0.048, 0.47, 4.6]}, "conductivity_over_relaxation_time_by_axis_1e18_per_ohm_m_s": {"a": {"300 K": [0.0056, 0.056, 0.53, 4.1], "600 K": [0.0036, 0.036, 0.35, 3.1], "900 K": [0.0027, 0.027, 0.26, 2.5]}, "b": {"300 K": [0.013, 0.13, 1.3, 12], "600 K": [0.011, 0.11, 1.1, 11], "900 K": [0.0096, 0.096, 0.96, 9.3]}, "c": {"300 K": [0.0036, 0.036, 0.34, 2.5], "600 K": [0.0025, 0.025, 0.25, 2.3], "900 K": [0.002, 0.02, 0.2, 1.9]}}, "fermi_level_above_the_conduction_band_bottom_eV": {"300 K": [-0.13, -0.07, -0.01, 0.07], "600 K": [-0.34, -0.23, -0.1, 0.03], "900 K": [-0.58, -0.4, -0.22, -0.03]}, "conductivity_mass_in_electron_masses": {"300 K": [3.8, 3.8, 3.9, 4.5], "600 K": [4.9, 4.9, 4.9, 5.2], "900 K": [5.9, 5.9, 5.9, 6.2]}, "seebeck_mass_in_electron_masses": {"300 K": [4.5, 4.5, 4.7, 6.0], "600 K": [5.5, 5.5, 5.5, 5.6], "900 K": [5.0, 5.0, 5.0, 4.9]}, "highest_power_factor_over_relaxation_time_1e10_W_per_m_K2_s": {"300 K": 14, "600 K": 26, "900 K": 29}, "doping_at_that_power_factor_per_cm3": {"300 K": 1e+21, "600 K": 1e+21, "900 K": 1e+21}, "seebeck_coefficient_at_that_power_factor_microvolt_per_K": {"300 K": -148, "600 K": -218, "900 K": -251}, "gap_of_these_bands_eV": 5.29}, "structure": {"cell": {"a": 10.414, "b": 5.97, "c": 4.807}, "sites": [["Li", "4a", 0, 0, 0], ["Sc", "4c", 0.2256, 0.25, 0.4924], ["Si", "4c", 0.4094, 0.25, 0.9314], ["O", "4c", 0.0528, 0.25, 0.699], ["O", "4c", 0.4004, 0.25, 0.2646], ["O", "8d", 0.1679, 0.5393, 0.2824]], "relaxed_in": "r²SCAN", "starting_structure": "a measured one from the Crystallography Open Database"}, "ground_state": {"method": "r²SCAN", "program": "dft", "energy_above_hull_meV_per_atom": 0, "magnetic_order": "none"}, "notes_on_the_results": {"notes": ["The bands have a gap of 5.29 eV, against a gap of 5.29 eV without spin–orbit coupling.", "Within 0.3 eV of their bottom, the conduction bands have minima at Γ (one valley), at the zone-boundary point k = (0, 0, 0.5) (one valley, 0.08 eV higher), at the zone-boundary point k = (0.5, 0, 0) (one valley, 0.08 eV higher) and at the zone-boundary point k = (0.5, 0, 0.5) (one valley, 0.19 eV higher). Here k is in the reciprocal axes of the conventional cell. Valleys with a barrier of under 15 meV between them count as one. Where two bands cross, the interpolation can make the crossing look like a valley.", "The sums count the calculated bands' states within 1.2 eV of the band edges, with BoltzTraP2's limit on the Fermi function's argument (fd._FD_XMAX) set to 60. For the second set, our script finds the mean squared velocity at each energy in bins of 0.005 meV, on up to eight randomly shifted k-meshes.", "BoltzTraP2 interpolated the bands from 450 k-points that symmetry leaves distinct, and misses further points near the edges by about 1 meV. The crystal's lattice planes lie up to 10.4 Å apart, so each k-point near a band edge was put on a line of 16 across the zone, at right angles to those planes. As a check, the sums were repeated with lines of half as many, and with a Fourier series that is smoother from one line to the next, each time with other random shifts. That changes the given tables of Seebeck coefficients and conductivities by 5% or less, with a coefficient's size taken as at least 86 μV/K and at most 500.", "The highest power factor is sought among the dopings of 10¹⁷ to 10²¹ per cm³ that give the coefficient the carriers' own sign, and leave the Fermi level within 0.5 eV of the gap. At 300, 600 and 900 K it is still rising at one of those limits."]}, "run_times": {"this_property": ["r²SCAN+SOC single point with band energies, 2 runs (28 atoms, 36 k-points): 29 s (bands at 36 k-points) and 53 s (bands at 100 k-points) on 16 vCPUs (Intel Xeon).", "r²SCAN+SOC single point with band energies, 2 runs (28 atoms, 36 k-points, bands at 174 k-points): 2.7 to 3.8 min each on 16 vCPUs (Intel Xeon).", "BoltzTraP2, band interpolation and Boltzmann transport, 3 runs (28 atoms, 26 bands): from 31 s (250 irreducible k-points) to 35 s (450 irreducible k-points) on 4 vCPUs (AMD EPYC), summing to 1.7 min.", "BoltzTraP2, band interpolation and search for valleys (28 atoms, 26 bands, 108 irreducible k-points): 1 s on 4 vCPUs (AMD EPYC).", "Together these used 2.2 vCPU-hours."]}}